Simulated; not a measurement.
{"material": "amorphous Y₀.₉B₀.₁O₁.₂₉N₀.₁₄ on 4H-SiC", "family": "amorphous insulators on GaN and silicon carbide", "design": {"channel": "4H-SiC", "host": "Y", "guest": "B", "share": 0.1, "nitrogen": 0.1}, "what": "one cell of amorphous Y₀.₉B₀.₁O₁.₂₉N₀.₁₄", "formula": "Y38B4N6O54", "method": "Quenched from the melt with the learned potential PET-MAD, which also gave the vibrations, and relaxed with its cell in r²SCAN (our DFT code). The gap with vibrations is from one snapshot, so its difference from the gap at rest is noisy. A gap is at Γ. It passes over one filled level for every 20 anions, and up to as many empty ones that are spread over fewer than ten atoms. The optical permittivity is from r²SCAN in VASP.", "check_against_measurements": {"summary": "Barriers for holes were compared with 18 photoemission values from three groups, mostly of simple oxides on GaN. A change of insulator within one group's values was 0.63 eV off, against 1.03 eV for predicting no change, but among the metal oxides alone it was hardly better than predicting no change. Barriers for electrons failed the same check (1.6 eV off, no better than no change), and oxynitrides, the interface's own dipole and the other properties are unchecked.", "properties": {"barrier for holes": {"bar": "missed, with an error in a change of 0.63 eV, where 0.5 was allowed and predicting no change gives 1.03", "least_change_taken_as_resolved": "0.65 eV"}}, "failed": {"barrier for electrons": "an error in a change of 1.63 eV, against a bar of 0.50 and 1.60 for predicting no change"}}, "known_limit": "Against 12 measured cases on GaN and SiC, ten of this method's conduction edges were within about 0.8 eV, as often high as low. MgO's was about 3 eV too low, and that of an oxide of Al and Ti 1.5 eV too high. So a change in the barrier for electrons between insulators was no better than predicting none.", "caveats": ["By our own rule, a cell is partly crystallised if its cations' strongest Bragg peak is over half a perfect crystal's. Glassy ones have 0.15 to 0.4 of it, and some lie between.", "The hybrid's gaps of these glasses can miss those of real films by about 2 eV either way. Silica's is 9.9 eV against a measured 8.9 (Afanas'ev and Stesmans, 2000), and MgO's barriers on GaN are 2.3 eV for holes and 0.1 for electrons, against a measured 1.2 and 2.8 (Supardan and colleagues, 2019)."], "quench_ps": 13.8, "partly_crystallised": false, "density_g_cm3": 4.671, "optical_permittivity_zz": 3.811, "gap_ev": {"r2scan": 3.001, "hse06": 3.82, "dielectric_dependent_pbe0": 4.647, "dielectric_dependent_pbe0_with_vibrations": 4.863}, "cations": {"B": {"anions_around": 2.5, "median_bond_angstrom": 1.35}, "Y": {"anions_around": 6.053, "median_bond_angstrom": 2.295}}, "largest_force_left_ev_angstrom": 0.056, "structure_from_learned_potential": {"lattice_angstrom": [[11.608, 0.0, 0.0], [0.0, 11.608, 0.0], [0.0, 0.0, 11.608]], "sites_fractional": [["Y", 0.9604, 0.1875, 0.9977], ["O", 0.9348, 0.9729, 0.4375], ["Y", 0.4077, 0.6059, 0.7252], ["O", 0.7298, 0.7117, 0.4416], ["Y", 0.1742, 0.9859, 0.0525], ["O", 0.1291, 0.8981, 0.2157], ["N", 0.8489, 0.1666, 0.8242], ["O", 0.2051, 0.6343, 0.1239], ["O", 0.4562, 0.4861, 0.8931], ["Y", 0.805, 0.7257, 0.0774], ["B", 0.8392, 0.267, 0.7735], ["Y", 0.5139, 0.0968, 0.7488], ["O", 0.0244, 0.0138, 0.9236], ["O", 0.5982, 0.1329, 0.9162], ["Y", 0.2987, 0.8911, 0.7621], ["O", 0.1248, 0.2309, 0.855], ["O", 0.4911, 0.8465, 0.3711], ["Y", 0.3533, 0.7404, 0.0151], ["Y", 0.3406, 0.544, 0.2405], ["O", 0.3531, 0.9047, 0.1173], ["O", 0.9057, 0.7441, 0.2427], ["O", 0.1846, 0.9958, 0.4228], ["Y", 0.1381, 0.3877, 0.3805], ["Y", 0.307, 0.1051, 0.5287], ["Y", 0.8155, 0.8546, 0.3568], ["O", 0.0252, 0.372, 0.0432], ["Y", 0.4148, 0.2356, 0.2457], ["Y", 0.4608, 0.0391, 0.0214], ["O", 0.7697, 0.4522, 0.4649], ["O", 0.4064, 0.228, 0.6655], ["O", 0.0096, 0.5208, 0.2844], ["O", 0.2688, 0.7143, 0.3587], ["N", 0.2671, 0.3646, 0.2345], ["O", 0.5536, 0.7155, 0.6507], ["Y", 0.0894, 0.7123, 0.2539], ["B", 0.2862, 0.6453, 0.457], ["O", 0.1463, 0.783, 0.6923], ["B", 0.639, 0.8834, 0.1034], ["Y", 0.0469, 0.0804, 0.322], ["Y", 0.5804, 0.6897, 0.2852], ["Y", 0.8175, 0.0176, 0.6005], ["O", 0.3998, 0.0676, 0.3546], ["Y", 0.7595, 0.0083, 0.9123], ["N", 0.0214, 0.6033, 0.813], ["O", 0.7576, 0.6314, 0.7205], ["Y", 0.8806, 0.4472, 0.1484], ["Y", 0.1058, 0.5437, 0.9754], ["Y", 0.9024, 0.3265, 0.5235], ["Y", 0.0169, 0.8088, 0.8367], ["O", 0.515, 0.4786, 0.6402], ["O", 0.1946, 0.8414, 0.9255], ["O", 0.2639, 0.4689, 0.689], ["O", 0.2752, 0.4018, 0.9504], ["O", 0.8348, 0.8284, 0.9138], ["O", 0.775, 0.3118, 0.2251], ["O", 0.4353, 0.769, 0.8383], ["O", 0.9521, 0.9266, 0.6892], ["O", 0.6898, 0.9771, 0.4609], ["N", 0.6819, 0.8656, 0.2093], ["O", 0.3142, 0.1414, 0.0903], ["O", 0.1873, 0.0254, 0.6604], ["O", 0.5377, 0.3635, 0.1561], ["Y", 0.9008, 0.5932, 0.416], ["Y", 0.1188, 0.5926, 0.6488], ["O", 0.0286, 0.7239, 0.4591], ["Y", 0.6579, 0.5748, 0.5751], ["O", 0.4264, 0.9742, 0.6225], ["O", 0.5139, 0.2884, 0.4011], ["Y", 0.5863, 0.5142, 0.0421], ["Y", 0.6472, 0.7647, 0.8192], ["O", 0.5563, 0.1196, 0.1678], ["O", 0.8093, 0.1047, 0.0621], ["Y", 0.6777, 0.2406, 0.0745], ["O", 0.3744, 0.0392, 0.8544], ["O", 0.8366, 0.3669, 0.725], ["O", 0.6671, 0.957, 0.7194], ["O", 0.6941, 0.6362, 0.9477], ["O", 0.0148, 0.4753, 0.5288], ["O", 0.3099, 0.683, 0.5641], ["O", 0.9308, 0.599, 0.0352], ["Y", 0.6413, 0.4035, 0.3206], ["Y", 0.3104, 0.9017, 0.3044], ["O", 0.9256, 0.1643, 0.6051], ["O", 0.7169, 0.5684, 0.1994], ["Y", 0.406, 0.39, 0.5197], ["N", 0.4693, 0.6386, 0.1349], ["Y", 0.2735, 0.3073, 0.7755], ["O", 0.2846, 0.5954, 0.8981], ["Y", 0.1951, 0.2848, 0.0819], ["Y", 0.0403, 0.0994, 0.7509], ["Y", 0.8388, 0.5331, 0.8534], ["B", 0.3431, 0.4948, 0.9199], ["N", 0.6081, 0.8916, 0.9948], ["O", 0.007, 0.2527, 0.3827], ["O", 0.0764, 0.1361, 0.1396], ["O", 0.7587, 0.4001, 0.9931], ["Y", 0.0808, 0.8858, 0.5472], ["O", 0.2486, 0.2779, 0.4923], ["O", 0.2713, 0.5277, 0.4347], ["Y", 0.5755, 0.0126, 0.3157], ["Y", 0.5556, 0.8652, 0.5512], ["O", 0.5149, 0.5423, 0.383]]}, "structure_after_r2scan": {"lattice_angstrom": [[11.605, 0.104, -0.133], [0.104, 11.652, 0.045], [-0.133, 0.045, 11.49]], "sites_fractional": [["Y", 0.9613, 0.1946, 0.9858], ["O", 0.9328, 0.9788, 0.4313], ["Y", 0.4099, 0.6062, 0.7279], ["O", 0.7301, 0.7074, 0.4427], ["Y", 0.1747, 0.9878, 0.049], ["O", 0.1267, 0.8981, 0.2107], ["N", 0.8353, 0.1576, 0.8081], ["O", 0.2061, 0.6348, 0.1247], ["O", 0.4563, 0.4806, 0.8956], ["Y", 0.8045, 0.7207, 0.0791], ["B", 0.8287, 0.262, 0.7639], ["Y", 0.5111, 0.0958, 0.7544], ["O", 0.0218, 0.0166, 0.9184], ["O", 0.598, 0.1298, 0.9226], ["Y", 0.297, 0.8904, 0.7608], ["O", 0.111, 0.2366, 0.8413], ["O", 0.4884, 0.8448, 0.3726], ["Y", 0.3509, 0.7385, 0.016], ["Y", 0.344, 0.5441, 0.2439], ["O", 0.3538, 0.9041, 0.1191], ["O", 0.9041, 0.7406, 0.2462], ["O", 0.1809, 0.0031, 0.4182], ["Y", 0.1413, 0.3918, 0.3851], ["Y", 0.3039, 0.108, 0.5289], ["Y", 0.8181, 0.8518, 0.3641], ["O", 0.0275, 0.3721, 0.0407], ["Y", 0.4211, 0.2359, 0.2454], ["Y", 0.4621, 0.0363, 0.025], ["O", 0.7721, 0.4542, 0.4647], ["O", 0.4095, 0.2297, 0.6681], ["O", 0.0141, 0.5208, 0.2842], ["O", 0.267, 0.7184, 0.3589], ["N", 0.2712, 0.3641, 0.2399], ["O", 0.5549, 0.7147, 0.6533], ["Y", 0.0892, 0.7124, 0.253], ["B", 0.2877, 0.6502, 0.459], ["O", 0.144, 0.7863, 0.691], ["B", 0.6413, 0.8812, 0.1065], ["Y", 0.0396, 0.0844, 0.3129], ["Y", 0.5822, 0.6893, 0.2877], ["Y", 0.8102, 0.0245, 0.6063], ["O", 0.3985, 0.0705, 0.3574], ["Y", 0.7621, 0.0061, 0.9158], ["N", 0.0221, 0.6044, 0.8119], ["O", 0.76, 0.6322, 0.7231], ["Y", 0.8842, 0.4414, 0.1506], ["Y", 0.1082, 0.5419, 0.975], ["Y", 0.9071, 0.3276, 0.5174], ["Y", 0.0164, 0.8089, 0.8348], ["O", 0.5185, 0.4804, 0.6413], ["O", 0.1941, 0.8424, 0.9243], ["O", 0.267, 0.4798, 0.6872], ["O", 0.2721, 0.3954, 0.938], ["O", 0.8368, 0.8251, 0.9158], ["O", 0.7789, 0.309, 0.2335], ["O", 0.4341, 0.7677, 0.8402], ["O", 0.9482, 0.9266, 0.684], ["O", 0.6884, 0.9721, 0.4664], ["N", 0.6819, 0.8629, 0.2154], ["O", 0.3177, 0.1417, 0.0925], ["O", 0.1854, 0.0261, 0.6568], ["O", 0.5421, 0.3617, 0.1567], ["Y", 0.8995, 0.593, 0.4115], ["Y", 0.1167, 0.5996, 0.6459], ["O", 0.0238, 0.7258, 0.4618], ["Y", 0.6608, 0.5748, 0.5773], ["O", 0.422, 0.9762, 0.6231], ["O", 0.5161, 0.2906, 0.4053], ["Y", 0.5869, 0.5118, 0.0423], ["Y", 0.6488, 0.7644, 0.8216], ["O", 0.5607, 0.1181, 0.1719], ["O", 0.8182, 0.1084, 0.0603], ["Y", 0.681, 0.2371, 0.0783], ["O", 0.3724, 0.035, 0.8574], ["O", 0.8316, 0.3646, 0.7215], ["O", 0.6631, 0.9548, 0.7227], ["O", 0.6949, 0.6305, 0.9489], ["O", 0.0174, 0.4755, 0.5283], ["O", 0.3133, 0.6903, 0.5656], ["O", 0.9314, 0.5946, 0.0368], ["Y", 0.6435, 0.4036, 0.3224], ["Y", 0.3078, 0.9047, 0.3051], ["O", 0.9257, 0.1643, 0.5955], ["O", 0.7207, 0.5639, 0.2035], ["Y", 0.4099, 0.3921, 0.5237], ["N", 0.4713, 0.635, 0.136], ["Y", 0.2566, 0.3092, 0.75], ["O", 0.2859, 0.5925, 0.9008], ["Y", 0.1993, 0.286, 0.0812], ["Y", 0.0378, 0.0978, 0.7441], ["Y", 0.8427, 0.5303, 0.8549], ["B", 0.3419, 0.488, 0.9163], ["N", 0.6125, 0.8893, 0.9955], ["O", 0.0146, 0.2572, 0.376], ["O", 0.0795, 0.1404, 0.1305], ["O", 0.7657, 0.3916, 0.9952], ["Y", 0.0779, 0.8908, 0.5426], ["O", 0.2386, 0.2881, 0.5255], ["O", 0.2741, 0.5328, 0.4371], ["Y", 0.5736, 0.0069, 0.319], ["Y", 0.552, 0.8659, 0.5563], ["O", 0.516, 0.5427, 0.3847]]}, "run_times": ["r²SCAN and HSE06 on the channel's crystal in our DFT code (8 atoms): 8 s on 16 vCPUs (Intel Xeon).", "melt, quench and vibrations of the glass with PET-MAD, 6 runs (102 atoms): 840 to 2,769 s each on 4 vCPUs (AMD EPYC, Intel Xeon).", "r²SCAN relaxation of the glass in our DFT code, 6 runs (102 atoms): 147 to 374 s each on 16 vCPUs (AMD EPYC, Intel Xeon).", "levels of the glass in our DFT code, once with HSE06 and twice with dielectric-dependent PBE0, 6 runs (102 atoms): 163 to 333 s each on 16 vCPUs (AMD EPYC, Intel Xeon).", "melt and quench of the insulator on the channel with PET-MAD, 10 runs (274 atoms): 671 to 1,818 s each on 16 vCPUs (AMD EPYC, Intel Xeon).", "r²SCAN relaxation of the stack in our DFT code, 10 runs (370 atoms): 213 to 967 s each on 16 vCPUs (AMD EPYC, Intel Xeon)."]}